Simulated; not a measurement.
{"formula": "LaZn2Ga4", "space_group": "Cmmm", "property": "relaxed structure and formation energy", "method": {"name": "r²SCAN", "program": "dft", "known_error": "On alloys and other crystals with few anions or none in our tests, it missed measured formation enthalpies by 0.05 eV per atom and volumes by 1.5% on average. Its competing phases and elements may have used any of our builds. Put on one zero, their energies agreed within 0.13 meV per atom in nine of ten, but about one magnetic run in fifty ended in another state."}, "notes": ["A learned potential took the relaxation's first steps, and DFT finished it. No distortion of lower symmetry was looked for, except any that an order of spins or orbitals brings, so the crystal may be unstable against one.", "The hull is built from a list of measured and predicted phases of these elements, in the same method. Most of those were relaxed by a learned potential and then loosely by DFT, which in a few left the potential's cell as it was.", "The states at the Fermi level are averaged over about 0.1 eV.", "A label such as Ga1 counts that element's sites, in the structure's order.", "The formation energy is relative to double hcp La, hcp Zn and α-Ga.", "Our list of phases has no other structure of this formula, so none was compared."], "values": {"formation_energy_eV_per_atom": -0.328, "energy_above_hull_meV_per_atom": 101, "cohesive_energy_eV_per_atom": 2.93, "band_gap_eV": 0.0, "states_at_fermi_level_per_eV_per_atom": 0.34, "unenhanced_sommerfeld_coefficient_mJ_per_K2_per_mol_of_atoms": 0.81, "density_g_per_cm3": 6.81, "volume_Å3_per_atom": 19.11, "magnetic_order": "none", "dimensions_of_bonding": 3, "is_polar": false, "nearest_neighbours_Å": {"Zn–Zn": 2.4, "Zn–Ga": 2.58, "La–Ga": 3.26}, "neighbours": {"La": "8 Ga (4 at 3.26 and 4 at 3.37 Å) and 8 Zn at 3.48 Å", "Zn": "1 Zn at 2.40 Å, 5 Ga (2 at 2.58, 2 at 2.61 and 1 at 2.75 Å) and 4 La at 3.48 Å", "Ga1": "2 Zn at 2.61 Å, 4 Ga (2 at 2.70 and 2 at 2.75 Å) and 2 La at 3.37 Å [4 more Ga at 3.27 Å]", "Ga2": "3 Zn (2 at 2.58 and 1 at 2.75 Å), 4 Ga (2 at 2.75 and 2 at 2.84 Å) and 2 La at 3.26 Å"}, "lowest_mixture_of_other_formulas": [{"formula": "LaGa6", "space_group": "C2/m", "share_of_atoms": 0.455, "formation_energy_eV_per_atom": -0.419, "structure_is_from": "our own calculations"}, {"formula": "LaZnGa3", "space_group": "I4mm", "share_of_atoms": 0.303, "formation_energy_eV_per_atom": -0.589, "structure_is_from": "Alexandria"}, {"formula": "LaZn13", "space_group": "Fm-3c", "share_of_atoms": 0.242, "formation_energy_eV_per_atom": -0.249, "structure_is_from": "the Materials Project"}], "energy_above_that_mixture_meV_per_atom": 101}, "structure": {"cell": {"a": 4.645, "b": 12.542, "c": 4.592}, "sites": [["La", "2a", 0, 0, 0], ["Zn", "4j", 0, 0.4043, 0.5], ["Ga", "4i", 0, 0.3051, 0], ["Ga", "4j", 0, 0.1847, 0.5]], "relaxed_in": "r²SCAN", "before_relaxation": {"source": "a calculated one from the Alexandria database", "space_group": "Cmmm", "cell": {"a": 4.831, "b": 12.827, "c": 4.45}, "sites": [["La", "2a", 0, 0, 0], ["Zn", "4j", 0, 0.4057, 0.5], ["Ga", "4i", 0, 0.3031, 0], ["Ga", "4j", 0, 0.1808, 0.5]]}}, "notes_on_the_results": {"notes": ["No lower state came from starting with parallel spins."]}, "run_times": {"relaxation_and_ground_state": ["The learned potential PET-MAD, first guess at the structure, which DFT may not use (7 atoms): 14 s on 4 vCPUs (AMD EPYC).", "r²SCAN single point, 5 runs (7 atoms): from 9 s (240 k-points, light settings) to 21 s (672 k-points) on 4 vCPUs (Intel Xeon), summing to 82 s.", "r²SCAN relaxation (7 atoms, 256 k-points, 6 steps): 28 s on 4 vCPUs (Intel Xeon).", "r²SCAN relaxation (7 atoms, 672 k-points, 5 steps): 12 s on 16 vCPUs (AMD EPYC).", "r²SCAN single point with band energies (7 atoms, 420 k-points, bands at 284 k-points): 12 s on 16 vCPUs (Intel Xeon).", "Together these used 15 vCPU-minutes."]}}